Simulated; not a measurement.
{"formula": "Rb2NaSc3F12", "space_group": "R-3m", "property": "band gap", "method": {"name": "HSE06, without phonons or spin–orbit coupling, but for the values that name the coupling", "program": "dft"}, "notes": ["Coordinates of k are in the reciprocal axes of the conventional cell."], "structure": {"cell": {"a": 7.768, "c": 18.46}, "sites": [["Rb", "6c", 0, 0, 0.3545], ["Na", "3a", 0, 0, 0], ["Sc", "9d", 0.5, 0, 0.5], ["F", "18h", 0.1249, 0.8751, 0.1772], ["F", "18h", 0.1522, 0.8478, 0.9394]], "relaxed_in": "r²SCAN", "starting_structure": "a calculated one from the Alexandria database"}, "values": {"band_gap_eV": 8.34, "gap_type": "indirect", "valence_top_at": "zone-boundary point k = (0, 0.5, 1)", "conduction_bottom_at": "Γ", "least_direct_gap_eV": 8.41, "least_direct_gap_at": "Γ", "band_gap_with_spin_orbit_eV": 8.33}, "ground_state": {"method": "r²SCAN", "program": "dft", "energy_above_hull_meV_per_atom": 57, "band_gap_eV": 7.05, "magnetic_order": "none"}, "notes_on_the_results": {"notes": ["The gap with spin–orbit coupling is HSE06's, less the 0.01 eV that the coupling takes from the gap in r²SCAN on this structure."], "on_the_method": {"known_error": "In our tests on 19 halides to which it gave over 6 eV, HSE06 was 2 eV narrower than the measured gap on average."}}, "run_times": {"this_property": ["HSE06 single point with band energies (18 atoms, 16 k-points, bands at 2 k-points): 19 s on 16 vCPUs (Intel Xeon).", "r²SCAN+SOC single point with band energies (18 atoms, 3×3×3 k-mesh, with a search for the band edges over many further k-points): 18 s on 16 vCPUs (Intel Xeon).", "Together these used 9.9 vCPU-minutes.", "Of these, the runs added for a study of the band edges with spin–orbit coupling (methods run: r²SCAN+SOC) used 4.8 vCPU-minutes.", "A calculation may also rest on runs that weren't added for it."]}}